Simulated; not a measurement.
{"formula": "Co3O4", "space_group": "Fd-3m", "property": "the electronic and static permittivities, Born charges and optical vibrations at Γ", "method": {"name": "the dielectric response, starting from the crystal as relaxed in r²SCAN+U (U = 2.3 eV on Co)", "program": "our DFT code", "run_in": "PBEsol+U", "as_run": ["Perturbation theory here doesn't take r²SCAN+U with spin, so the crystal was relaxed again in PBEsol+U, with a U of 3.32 eV on Co. Its cell is then 1.5% smaller, and its gap on the k-mesh is 1.94 eV."], "by_quantity": ["birefringence: PBEsol+U, of the electrons alone, at long wavelengths, on the crystal relaxed again in that, with a U of 3.32 eV on Co; in size", "electronic permittivity, static permittivity: PBEsol+U, on the crystal relaxed again in that, with a U of 3.32 eV on Co", "refractive index: PBEsol+U, of the electrons alone, at long wavelengths, on the crystal relaxed again in that, with a U of 3.32 eV on Co"], "in_general": "Perturbation theory gives the electronic permittivity and Born charges, without dispersion corrections. Where it can't take the ground state's functional, the crystal is relaxed in another. Harmonic vibrations give the ions' part. Against measurements, r²SCAN's electronic permittivity was typically 5% off (HSE06's 2%), at worst 31% high or 66% low, and the top frequency 3%. Across 120 crystals, r²SCAN's static permittivity was typically 4% off below 20, and 21% above. Our DFT code gives the electrons' response and force constants. A repeat uses VASP. Our own scripts take slopes where VASP gives only forces or Berry phases, impose symmetry and sum rules, find the modes, and apply Gonze and Lee's formulas.", "caveats": ["In our tests on other crystals, without a U, PBEsol's electronic permittivity was typically 10% above measurement, and more at narrow gaps."]}, "notes": ["Our DFT code calculated the response to a field and the vibrations at Γ by perturbation theory in PBEsol+U, for the relaxed crystal, in its magnetic order and averaged over that order's domains."], "structure": {"origin_choice": 2, "cell": {"a": 8.084}, "sites": [["Co", "8a", 0.125, 0.125, 0.125], ["Co", "16d", 0.5, 0.5, 0.5], ["O", "32e", 0.2639, 0.2639, 0.2639]], "relaxed_in": "r²SCAN+U (U = 2.3 eV on Co)", "starting_structure": "a measured one from the Crystallography Open Database"}, "values": {"electronic_permittivity": 8.13, "static_permittivity": 11.1, "refractive_index": 2.852, "birefringence": 0, "lowest_optical_vibration_at_Γ_in_cm⁻¹": 197, "highest_vibration_at_Γ_without_the_longitudinal_shift_in_cm⁻¹": 697, "highest_vibration_at_Γ_with_the_longitudinal_shift_in_cm⁻¹": 699}, "notes_on_the_results": {"notes": ["Perturbation theory here doesn't take r²SCAN+U with spin, so the crystal was relaxed again in PBEsol+U, with a U of 3.32 eV on Co. Its cell is then 1.5% smaller, and its gap on the k-mesh is 1.94 eV. In our tests on other crystals, without a U, PBEsol's electronic permittivity was typically 10% above measurement, and more at narrow gaps.", "Electronic permittivity ε∞, with the ions held: 8.13. Well below the gap and above the vibrations, the mean gives a refractive index of 2.852.", "Born charges in e, as means over directions: Co1 +2.38, Co2 +2.33 (principal values +1.73, +1.73 and +3.53), O −1.76.", "Static permittivity, with the ions free and the cell held: 11.1. Of the 2.99 that the ions add to the mean, 1.65 comes from the vibration at 580 cm⁻¹ (kinetic energy 69% O and 31% Co), 0.72 from that at 222 cm⁻¹ (88% Co and 12% O) and 0.45 from that at 665 cm⁻¹ (85% O and 15% Co). The polar vibrations' mean frequency, weighted by what each adds and taken over inverse squares, is 372 cm⁻¹.", "Optical vibrations at Γ, without the longitudinal shift, in cm⁻¹: 197 (×3), 222* (×3), 240 (×3), 368 (×2), 394* (×3), 470 (×3), 478, 502 (×2), 529 (×2), 534 (×3), 539 (×3), 580* (×3), 624 (×3), 665* (×3), 680, 697. Those marked * are infrared-active. The lowest one's kinetic energy is 93% Co, and the highest one's 100% O. With the field that a long polar wave brings, the highest frequency in any direction is 699 cm⁻¹, and that vibration's kinetic energy is 78% O and 22% Co."]}, "run_times": {"this_calculation": ["Our DFT code, PBEsol+U single point, 2 runs (28 atoms, 32 k-points, spin-polarised): 26 to 31 s each on 4 vCPUs (Intel Xeon).", "Our DFT code, PBEsol+U single point (28 atoms, 196 k-points, spin-polarised): 20 s on 16 vCPUs (AMD EPYC).", "Our DFT code, PBEsol+U search for the lowest filling of the orbitals (28 atoms, 16 k-points, spin-polarised, light settings): 2.1 min on 4 vCPUs (Intel Xeon).", "Our DFT code, PBEsol+U relaxation (28 atoms, 32 k-points, spin-polarised, 5 steps): 29 s on 16 vCPUs (AMD EPYC).", "Our DFT code, PBEsol+U single point with band energies, 3 runs (28 atoms, 196 k-points, spin-polarised): from 29 s (bands at 35 k-points) to 36 s (bands at 48 k-points) on 16 vCPUs (AMD EPYC), summing to 99 s.", "Our DFT code, PBEsol+U DFPT Γ-point phonons, permittivity and Born charges with their ground state (28 atoms, 64 k-points, 128-point k-mesh for the field's response in a reduced basis, spin-polarised): 27 min on 16 vCPUs (AMD EPYC).", "Together these used 8.2 vCPU-hours."]}}